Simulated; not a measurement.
{"formula": "Li2Cr2O7·2H2O", "space_group": "C2/c", "property": "spin–orbit splittings at the band edges", "method": {"name": "r²SCAN with spin–orbit coupling", "program": "dft", "known_error": "In our tests on 11 semiconductors with no atom heavier than tellurium, r²SCAN's split-off energies were typically 5% under the measured ones (in Carrier and Wei, arXiv:cond-mat/0403409), while its gaps are usually too narrow, and its spin splittings have had only one test against measurement (Sakano et al., arXiv:1205.3005)."}, "notes": ["The bands, and so the gap, were made self-consistent with spin–orbit coupling, with no atom moved.", "The crystal has an inversion, which with time reversal keeps every level twofold, so no band's spins are split.", "Coordinates of k are in the reciprocal axes of the conventional cell.", "The remaining notes are on the crystal's structure and ground state.", "In a chromate or an alkali metal's vanadate, the gap in r²SCAN can be too wide, as four were by 15 to 23% in our tests."], "caution": "The crystal's structure or ground state is in some doubt; see the notes after the results.", "values": {"r²SCAN_gap_without_the_coupling_eV": 2.9, "r²SCAN_gap_with_the_coupling_eV": 2.9, "valence_top_at": "Γ", "conduction_bottom_at": "zone-boundary point k = (0, 1, 0)", "valence_spin_splitting_meV": 0, "valence_spin_splitting_coefficient_α_eV_Å": 0, "conduction_spin_splitting_meV": 0, "conduction_spin_splitting_coefficient_α_eV_Å": 0}, "structure": {"cell": {"a": 7.443, "b": 7.714, "c": 12.672, "beta": 95.91}, "sites": [["Li", "4c", 0.25, 0.25, 0], ["Li", "4e", 0, 0.7333, 0.25], ["Cr", "8f", 0.1283, 0.366, 0.3602], ["O", "4e", 0, 0.4645, 0.25], ["O", "8f", 0.0053, 0.298, 0.0584], ["O", "8f", 0.1027, 0.1164, 0.8697], ["O", "8f", 0.2456, 0.208, 0.3192], ["O", "8f", 0.2388, 0.0125, 0.0861], ["H", "8f", 0.0025, 0.0671, 0.6013], ["H", "8f", 0.1706, 0.0143, 0.8513]], "relaxed_in": "r²SCAN", "starting_structure": "a calculated one from the Materials Project"}, "ground_state": {"method": "r²SCAN", "program": "dft", "energy_above_hull_meV_per_atom": 0, "magnetic_order": "none"}, "notes_on_the_results": {"notes": ["Without the coupling, neither edge is a threefold level that lies clear of the other bands, so no split-off energy is given.", "The remaining notes are on the crystal's structure and ground state.", "Learned potentials relaxed some other structures of this formula and put them higher, and DFT didn't calculate them, so one may still be lower."]}, "run_times": {"this_property": ["r²SCAN+SOC single point with band energies (34 atoms, 30 k-points, with a search for the band edges over many further k-points): 23 s on 16 vCPUs (AMD EPYC)."]}}